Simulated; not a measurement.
{"property": "energy of a planar fault in a random alloy", "host": "ZnSe", "host_structure": "zinc-blende", "alloy": "none", "fault": "intrinsic stacking fault on (1 1 1)", "series": ["The intrinsic stacking fault on (1 1 1) in zinc-blende Zn(1−x)Mg(x)Se", "The intrinsic stacking fault on (1 1 1) in zinc-blende Zn(1−x)Be(x)Se"], "definition": "The energy is the excess over the same cell before it slips, for each unit of area. This is a pure end of the alloys' series, in their cell and settings, which are less converged than those of a pure crystal's own record.", "method": "r²SCAN, with plane waves and PAW, in a leaning periodic cell of 144 atoms with no vacuum, and one fault in its 20 Å. Its volume and atoms were relaxed. After each slip the atoms and the cell's height relaxed again. The plane waves faded out smoothly about a cutoff of 450 eV, with Gaussian smearing of 0.02 eV, and energies are taken to zero width. It was relaxed on 2×2×1 k-points, and its energy is on 3×3×1. The DFT code's search for lower electronic states ran on each final structure, and included magnetic ones. HSE06 and PBEsol repeated it as single points on r²SCAN's structures, at 300 and 300 eV. The structures were scaled by 0.994 for PBEsol, which brings the pure host to that functional's own volume. HSE06 took the coarser mesh, and its energies add r²SCAN's change from that to the finer one. There is no spin–orbit coupling, and no vibration or temperature.", "known_errors": "The changes from the pure host missed their check against six measured alloys, of Cu, Ag, Ni and Ge. All fell, as measured, but five fell too far, and the median error was 91% (19 mJ/m²). In Cu that can take the energy below zero, where the measured ones stay positive. The one semiconductor was GeSi, whose measured change is within its own error. Real alloys needn't be random. Denser k-meshes moved three metallic alloys' energies by about 2 mJ/m² or less, which is up to a third of a small one. Six pure metals in this short cell were within 3 mJ/m² of their own records, which is 16% for Ag. Dilute cells from different seeds can be alike, and then understate the error.", "fault_energy_mJ_per_m2": {"r2SCAN": 18.5, "HSE06": 13.1, "PBEsol": 18.9}, "agreement": "The methods agree on the sign. They span 5.8, or 34% of their mean size.", "at_the_fault_r2SCAN": {"on_the_coarser_mesh_mJ_per_m2": 18.5, "expansion_along_the_normal_ang": 0.021, "bonds_across_a_plane": {"Se–Zn": {"count": 36.0, "mean_ang": 2.456}}}, "before_the_slip_r2SCAN": {"a_ang": 5.667, "a_over_the_host's": 1.0, "bonds_in_the_cell": {"Se–Zn": {"count": 288.0, "mean_ang": 2.454}}, "mean_bader_charges_e": {"Zn": 0.84, "Se": -0.84}, "cell_ang": [[12.021, -6.94, 0.0], [0.0, 13.88, 0.0], [0.0, 0.0, 19.63]], "atoms_ang": ["Zn 2.003 1.157 0.409", "Zn 4.007 4.627 0.409", "Zn 6.010 1.157 0.409", "Zn 8.014 4.627 0.409", "Zn 10.017 1.157 0.409", "Zn 0.000 11.567 0.409", "Zn 2.003 8.097 0.409", "Zn 4.007 -2.313 0.409", "Zn 6.010 8.097 0.409", "Zn 8.014 -2.313 0.409", "Zn 10.017 -5.783 0.409", "Zn 0.000 4.627 0.409", "Se 2.003 1.157 2.863", "Se 4.007 4.627 2.863", "Se 6.010 1.157 2.863", "Se 8.014 4.627 2.863", "Se 10.017 1.157 2.863", "Se 0.000 11.567 2.863", "Se 2.003 8.097 2.863", "Se 4.007 -2.313 2.863", "Se 6.010 8.097 2.863", "Se 8.014 -2.313 2.863", "Se 10.017 -5.783 2.863", "Se 0.000 4.627 2.863", "Zn 4.007 2.313 3.681", "Zn 6.010 5.783 3.681", "Zn 8.014 2.313 3.681", "Zn 10.017 5.783 3.681", "Zn 0.000 9.254 3.681", "Zn 2.003 -1.157 3.681", "Zn 4.007 9.254 3.681", "Zn 6.010 -1.157 3.681", "Zn 8.014 -4.627 3.681", "Zn 10.017 -1.157 3.681", "Zn 0.000 2.313 3.681", "Zn 2.003 5.783 3.681", "Se 4.007 2.313 6.134", "Se 6.010 5.783 6.134", "Se 8.014 2.313 6.134", "Se 10.017 5.783 6.134", "Se 0.000 9.254 6.134", "Se 2.003 -1.157 6.134", "Se 4.007 9.254 6.134", "Se 6.010 -1.157 6.134", "Se 8.014 -4.627 6.134", "Se 10.017 -1.157 6.134", "Se 0.000 2.313 6.134", "Se 2.003 5.783 6.134", "Zn 0.000 0.000 6.952", "Zn 2.003 3.470 6.952", "Zn 4.007 0.000 6.952", "Zn 6.010 3.470 6.952", "Zn 8.014 0.000 6.952", "Zn 10.017 3.470 6.952", "Zn 0.000 6.940 6.952", "Zn 2.003 10.410 6.952", "Zn 4.007 6.940 6.952", "Zn 6.010 -3.470 6.952", "Zn 8.014 6.940 6.952", "Zn 10.017 -3.470 6.952", "Se 0.000 0.000 9.406", "Se 2.003 3.470 9.406", "Se 4.007 0.000 9.406", "Se 6.010 3.470 9.406", "Se 8.014 0.000 9.406", "Se 10.017 3.470 9.406", "Se 0.000 6.940 9.406", "Se 2.003 10.410 9.406", "Se 4.007 6.940 9.406", "Se 6.010 -3.470 9.406", "Se 8.014 6.940 9.406", "Se 10.017 -3.470 9.406", "Zn 2.003 1.157 10.224", "Zn 4.007 4.627 10.224", "Zn 6.010 1.157 10.224", "Zn 8.014 4.627 10.224", "Zn 10.017 1.157 10.224", "Zn 0.000 11.567 10.224", "Zn 2.003 8.097 10.224", "Zn 4.007 -2.313 10.224", "Zn 6.010 8.097 10.224", "Zn 8.014 -2.313 10.224", "Zn 10.017 -5.783 10.224", "Zn 0.000 4.627 10.224", "Se 2.003 1.157 12.678", "Se 4.007 4.627 12.678", "Se 6.010 1.157 12.678", "Se 8.014 4.627 12.678", "Se 10.017 1.157 12.678", "Se 0.000 11.567 12.678", "Se 2.003 8.097 12.678", "Se 4.007 -2.313 12.678", "Se 6.010 8.097 12.678", "Se 8.014 -2.313 12.678", "Se 10.017 -5.783 12.678", "Se 0.000 4.627 12.678", "Zn 4.007 2.313 13.496", "Zn 6.010 5.783 13.496", "Zn 8.014 2.313 13.496", "Zn 10.017 5.783 13.496", "Zn 0.000 9.254 13.496", "Zn 2.003 -1.157 13.496", "Zn 4.007 9.254 13.496", "Zn 6.010 -1.157 13.496", "Zn 8.014 -4.627 13.496", "Zn 10.017 -1.157 13.496", "Zn 0.000 2.313 13.496", "Zn 2.003 5.783 13.496", "Se 4.007 2.313 15.949", "Se 6.010 5.783 15.949", "Se 8.014 2.313 15.949", "Se 10.017 5.783 15.949", "Se 0.000 9.254 15.949", "Se 2.003 -1.157 15.949", "Se 4.007 9.254 15.949", "Se 6.010 -1.157 15.949", "Se 8.014 -4.627 15.949", "Se 10.017 -1.157 15.949", "Se 0.000 2.313 15.949", "Se 2.003 5.783 15.949", "Zn 0.000 0.000 16.767", "Zn 2.003 3.470 16.767", "Zn 4.007 0.000 16.767", "Zn 6.010 3.470 16.767", "Zn 8.014 0.000 16.767", "Zn 10.017 3.470 16.767", "Zn 0.000 6.940 16.767", "Zn 2.003 10.410 16.767", "Zn 4.007 6.940 16.767", "Zn 6.010 -3.470 16.767", "Zn 8.014 6.940 16.767", "Zn 10.017 -3.470 16.767", "Se 0.000 0.000 19.221", "Se 2.003 3.470 19.221", "Se 4.007 0.000 19.221", "Se 6.010 3.470 19.221", "Se 8.014 0.000 19.221", "Se 10.017 3.470 19.221", "Se 0.000 6.940 19.221", "Se 2.003 10.410 19.221", "Se 4.007 6.940 19.221", "Se 6.010 -3.470 19.221", "Se 8.014 6.940 19.221", "Se 10.017 -3.470 19.221"]}, "run_times": ["r²SCAN relaxation of the perfect crystal, in the DFT code (2 atoms): 9 s on 8 vCPUs (AMD EPYC).", "r²SCAN relaxation and single point of the perfect alloy, in the DFT code (144 atoms): 506 s on 16 vCPUs (Intel Xeon).", "r²SCAN relaxation and single point of the alloy, slipped on one plane, in the DFT code (144 atoms): 477 s on 16 vCPUs (AMD EPYC).", "HSE06 single points on r²SCAN's structures, in the DFT code (144 atoms): 33 s on one H100.", "PBEsol search for the perfect crystal's volume, in the DFT code (2 atoms): 4 s on 8 vCPUs (AMD EPYC).", "PBEsol single points on r²SCAN's structures, in the DFT code, 2 runs (144 atoms): 65 to 271 s each on 16 vCPUs (AMD EPYC, Intel Xeon)."]}